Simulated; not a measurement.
{"material": "Ruddlesden–Popper Ca₅Hf₄O₁₃, stress-free", "wanted": "its permittivity, soft modes and gap, as a capacitor's dielectric", "series": ["Ruddlesden–Popper A₅Hf₄O₁₃, stress-free: A changes", "Ruddlesden–Popper Ca₅M₄O₁₃, stress-free: M changes", "Ruddlesden–Popper Caₙ₊₁HfₙO₃ₙ₊₁, stress-free: n changes"], "method": "Plane-wave PAW DFT in VASP 6.6.1 (a patched build, r10), at 0 K and without spin, in a neutral periodic cell, Ca₁₀Hf₈O₂₆. It has a cutoff of 600 eV, mostly the GW potentials, a correction for Pulay stress, and 16 k-points, moved a quarter of a step off Γ. The learned potential PET-MAD searched for distortions from 34 shaken starts, and PBEsol relaxed its lowest minimum. Each functional relaxed the atoms and the lattice itself, and went on downhill wherever a vibration at Γ was unstable, alone or with a strain, whose stiffness was taken from the learned potential. So only distortions with this cell's period were tried. Force constants are by central differences: along all 129 directions in PBEsol, and along the soft and polar ones (19 in r²SCAN+rVV10 and 19 in the LDA) in the others, with PBEsol's between the rest. Optical permittivities and Born charges are by perturbation theory, which VASP doesn't have for meta-GGAs. So each permittivity that is labelled r²SCAN+rVV10 has that functional's structure and forces, but PBEsol's optical part and Born charges on that structure. For fields of 1 MV/cm, the atoms are relaxed at fixed strain under the field's forces on their zero-field Born charges, with the symmetry that the field leaves. Gaps are on a finer mesh through Γ. A hybrid's is for the r²SCAN+rVV10 structure, as PBEsol's gap there plus the hybrid's change from it on a coarse mesh. The dielectric-dependent hybrid is PBE0 with its share of exact exchange set to 1 over PBEsol's mean optical permittivity there.", "definitions": "Permittivities are relative and at fixed strain, for one domain with classical ions at 0 K, and have no part from moving walls, hopping defects or carriers. a, b and c are the conventional axes of the ideal Ruddlesden–Popper structure, as this cell deforms them. Where it shears them, values along a, b and c are along the three perpendicular directions that lie nearest to them. A mean is a third of the trace. A numerical range is for every force constant being 0.1 eV/Å² stiffer or softer, and a permittivity is given as over a value where a direction that carries a dipole is too flat to resolve. The permittivity between two fields is the change in electric displacement over the change in field, each applied to the relaxed cell. An axis's soft mode is the lowest transverse vibration that gives at least a tenth of the ions' permittivity along it, or else the one that gives most. Where several give about a tenth, a slight change in the forces can change which that is. A negative frequency is an imaginary one. A polar distortion is one that allows a polarisation which the ions on their ideal sites wouldn't, and may be only a dopant's off-centring. Shifts are from the nearest ideal sites, less the anions' mean shift. Their polarisation has no part from the electrons, and includes that of the atoms that move around a dopant or vacancy, which isn't ferroelectricity. Space groups hold within 0.012 Å, and coordinations are Hoppe's effective ones. A cell's framework is the bonds of the cations on Hf's sites, up to 1.3 times each one's mean length. The cell counts as its phase while it keeps most of the ideal framework's bonds, gains few others, and keeps roughly its shape, so it may be tilted, distorted, or rebuilt around a dopant.", "known_errors": ["Against measurements, where the first method is judged by marks that were set beforehand. In these checks alone, a cell with any polar distortion counts as having a 1/ε of 0, since none of the measured crystals is ferroelectric.", "1/ε of zirconates, hafnates, scandates and like perovskites at room temperature, in r²SCAN+rVV10, PBEsol and the LDA: 22 values are off by a mean 10%, 13% and 11%, or with signs −2.5%, −8% and −2.3% (mark 20%). That passes.", "1/ε between undoped oxides or their axes, in r²SCAN+rVV10, PBEsol and the LDA: 20 changes are off by 23%, 24% and 26% of their mean size (mark 50%); the sign is right in 20, 20 and 20 of 20 (mark 80%). That passes. Scored again afterwards, with each polar cell's own permittivity: 20 changes are off by 24%, 26% and 26% of their mean size; the sign is right in 20, 19 and 20 of 20.", "The permittivity in a field has no check against measurements for such oxides.", "Undoped oxides' soft modes at room temperature, in r²SCAN+rVV10, PBEsol and the LDA: 11 values are off by a mean 17%, 27% and 15%, or with signs −14%, −27% and −9% (mark 15%). That misses.", "Undoped oxides' lattice constants at room temperature, in r²SCAN+rVV10, PBEsol and the LDA: 12 values are off by a mean 0.2%, 0.3% and 1.2%, or with signs −0.2%, −0.3% and −1.2% (mark 0.5%). That passes.", "Undoped oxides' optical permittivity, which for the first method is PBEsol's on its structure, in r²SCAN+rVV10, PBEsol and the LDA: 7 values are off by a mean 15%, 16% and 15%, or with signs 15%, 16% and 15% (mark 10%). That misses.", "Undoped oxides' gaps, mostly optical ones, in HSE06, the dielectric-dependent hybrid, r²SCAN+rVV10, PBEsol and the LDA: 18 values are off by a mean 8%, 6%, 29%, 42% and 40%, or with signs −2.6%, 3.0%, −29%, −42% and −40% (mark 10%); 11 changes are off by 38%, 20%, 38%, 48% and 43% of their mean size (mark 50%); the sign is right in 10, 11, 10, 9 and 10 of 11 (mark 80%). That passes.", "A ferroelectric cell's permittivity is that of one frozen domain. So a dopant or strain that makes it more polar can lower it here, and yet raise it at room temperature, by bringing the Curie point nearer. No such permittivity has a check against measurements.", "A finer k-mesh moved a soft mode's force constant by up to 0.1 eV/Å² in rutile, anatase and SrTiO₃, which is about 3% of a permittivity of 100, and 30% of one of 1,000. Equivalent axes can differ by as much. Four cases were repeated whole on finer meshes, which moved their gaps by under 1%.", "In the first 63 repeats in Quantum ESPRESSO, with other potentials, PBEsol's 1/ε differed by a median 3%. Soft crystals differed more: KTaO₃'s permittivity was about 330 here and 2,500 there, and BaO's 109 and 75.", "The learned potential slightly favours polar forms. Of the first 135 cells that were searched again from another seed, two ended lower, by 1 and 4 meV per formula unit. "], "static_permittivity_along_a_b_c": {"r²SCAN+rVV10": [22.2, 22.2, 22.9], "PBEsol": [24.2, 24.2, 25.7], "LDA": [22.6, 22.6, 24.8]}, "mean_static_permittivity": {"r²SCAN+rVV10": 22.4, "PBEsol": 24.7, "LDA": 23.4}, "optical_permittivity_along_a_b_c": {"PBEsol on the r²SCAN+rVV10 structure": [4.33, 4.33, 4.25], "PBEsol": [4.33, 4.33, 4.25], "LDA": [4.37, 4.37, 4.28]}, "along c (the most polarisable axis in PBEsol)": {"static_permittivity's_numerical_range": {"r²SCAN+rVV10": [22.2, 23.8], "PBEsol": [24.7, 26.9], "LDA": [23.9, 26.0]}, "permittivity_between_fields_of_±1_MV_per_cm": {"r²SCAN+rVV10": 22.7, "PBEsol": 25.7, "LDA": 24.7}, "polarisation_gained_in_each_field_uC_per_cm2": {"r²SCAN+rVV10": [1.92, 1.92], "PBEsol": [2.19, 2.19], "LDA": [2.1, 2.1]}, "energy_stored_in_each_field_J_per_cm3": {"r²SCAN+rVV10": [0.95, 0.95], "PBEsol": [1.09, 1.09], "LDA": [1.05, 1.05]}}, "soft_mode_along_a_b_c_per_cm": {"r²SCAN+rVV10": [186, 186, 140], "PBEsol": [176, 176, 83], "LDA": [180, 180, 85]}, "its_share_of_the_ions'_permittivity": {"r²SCAN+rVV10": [0.14, 0.14, 0.15], "PBEsol": [0.16, 0.16, 0.12], "LDA": [0.11, 0.11, 0.13]}, "the_cell's_lowest_and_highest_optical_vibration_per_cm": {"PBEsol": [55, 783]}, "gap_eV": {"r²SCAN+rVV10": 5.09, "PBEsol": 4.49, "LDA": 4.46, "HSE06": 6.22, "dielectric-dependent hybrid": 6.81}, "dielectric-dependent_hybrid's_share_of_exact_exchange": 0.233, "space_group": {"r²SCAN+rVV10": "Cmc2_1, with a polar distortion", "PBEsol": "Cmc2_1, with a polar distortion", "LDA": "Cmc2_1, with a polar distortion"}, "a_b_c_A": {"r²SCAN+rVV10": [3.992, 3.992, 35.63], "PBEsol": [3.99, 3.99, 35.582], "LDA": [3.954, 3.954, 35.208]}, "angles_deg": {"r²SCAN+rVV10": [90.0, 90.0, 91.7], "PBEsol": [90.0, 90.0, 91.8], "LDA": [90.0, 90.0, 91.9]}, "volume_per_formula_unit_A3": {"r²SCAN+rVV10": 283.73, "PBEsol": 283.12, "LDA": 275.09}, "mean_polar_shift_of_Hf_along_a_b_c_A": {"r²SCAN+rVV10": [-0.019, 0.019, 0.0], "PBEsol": [-0.02, 0.02, 0.0], "LDA": [-0.02, 0.02, 0.0]}, "polarisation_of_the_ions'_shifts_by_formal_charges_uC_per_cm2": {"r²SCAN+rVV10": 7.6, "PBEsol": 7.9, "LDA": 8.3}, "mean_angle_at_the_anions_that_join_octahedra_deg": {"r²SCAN+rVV10": 146.5, "PBEsol": 146.1, "LDA": 145.3}, "what_explains_them_in_r²SCAN+rVV10": {"by_element": {"Ca": {"mean_bond_A": 2.41, "shortest_bond_A": 2.25, "coordination": 6.0, "largest_shift_A": 0.41, "mean_PBEsol_born_charge_along_a_b_c_e": [2.4, 2.4, 2.44]}, "Hf": {"mean_bond_A": 2.08, "shortest_bond_A": 2.058, "coordination": 6.0, "largest_shift_A": 0.18, "mean_PBEsol_born_charge_along_a_b_c_e": [5.59, 5.59, 5.31]}, "O": {"largest_shift_A": 0.72, "mean_PBEsol_born_charge_along_a_b_c_e": [-2.64, -2.64, -2.57]}}, "framework's_bonds": {"ideal": 48, "lost": 0, "new": 0}, "valence_edge": {"over_the_mean_potential_at_the_oxygen_cores_eV": 121.41, "elements'_shares": {"O": 0.93}}, "conduction_edge": {"over_the_mean_potential_at_the_oxygen_cores_eV": 126.5, "elements'_shares": {"Hf": 0.8, "Ca": 0.13, "O": 0.07}}}, "r²SCAN+rVV10_structure": {"cell_A": [[3.931, 3.931, 0.0], [4.052, -4.052, 0.0], [-1.965, -1.965, -17.815]], "fractional_positions": {"Ca": "0.2121 0.4443 0.4366; 0.0992 0.5515 0.2219; 0.0124 0.4502 0.0000; 0.7244 0.9443 0.4366; 0.2879 0.9443 0.5634; 0.6227 0.0515 0.2219; 0.4008 0.0515 0.7781; 0.4876 0.9502 0.0000; 0.7756 0.4443 0.5634; 0.8773 0.5515 0.7781", "Hf": "0.3320 0.4989 0.6652; 0.4442 0.5009 0.8886; 0.1680 0.9989 0.3348; 0.8332 0.9989 0.6652; 0.0558 0.0009 0.1114; 0.9445 0.0009 0.8886; 0.6668 0.4989 0.3348; 0.5555 0.5009 0.1114", "O": "0.1235 0.2015 0.6420; 0.0185 0.7015 0.6420; 0.2584 0.2014 0.9132; 0.1548 0.7014 0.9132; 0.3741 0.5421 0.5546; 0.2841 0.4620 0.7775; 0.4815 0.2015 0.3580; 0.6489 0.3030 0.6896; 0.3452 0.2014 0.0868; 0.7333 0.2995 0.8641; 0.1259 0.0421 0.4454; 0.6805 0.0421 0.5546; 0.2159 0.9620 0.2225; 0.9934 0.9620 0.7775; 0.8950 0.0398 0.0000; 0.3765 0.7015 0.3580; 0.5407 0.8030 0.6896; 0.2416 0.7014 0.0868; 0.6308 0.7995 0.8641; 0.8511 0.8030 0.3104; 0.9593 0.3030 0.3104; 0.7667 0.7995 0.1359; 0.8692 0.2995 0.1359; 0.8195 0.5421 0.4454; 0.5066 0.4620 0.2225; 0.6050 0.5398 0.0000"}}, "run_times": ["a search with the learned potential PET-MAD, 3 runs (16 to 44 atoms): 34 to 243 s each on 16 vCPUs (AMD EPYC, Intel Xeon).", "PBEsol relaxation in VASP, 2 runs (44 atoms): 837 to 1,222 s each on 32 vCPUs (AMD EPYC).", "PBEsol forces on displaced atoms in VASP, 12 runs (44 atoms): 938 to 3,032 s each on 32 vCPUs (AMD EPYC, Intel Xeon).", "r²SCAN+rVV10 relaxation in VASP, 2 runs (44 atoms): 1,155 to 2,546 s each on 32 vCPUs (AMD EPYC).", "PBEsol permittivity and Born charges by perturbation theory in VASP, 2 runs (44 atoms): 3,171 to 8,261 s each on 32 vCPUs (AMD EPYC).", "r²SCAN+rVV10 forces on displaced atoms in VASP, 10 runs (44 atoms): 829 to 1,444 s each on 32 vCPUs (AMD EPYC, Intel Xeon).", "r²SCAN+rVV10 relaxation under constant forces in VASP (44 atoms): 2,238 s on 32 vCPUs (AMD EPYC).", "r²SCAN+rVV10 levels on a fine mesh in VASP (44 atoms): 418 s on 32 vCPUs (Intel Xeon).", "PBEsol relaxation under constant forces in VASP (44 atoms): 825 s on 32 vCPUs (AMD EPYC).", "PBEsol levels on a fine mesh in VASP, 2 runs (44 atoms): 372 to 375 s each on 32 vCPUs (AMD EPYC, Intel Xeon).", "LDA relaxation in VASP (44 atoms): 1,128 s on 32 vCPUs (AMD EPYC).", "LDA forces on displaced atoms in VASP, 4 runs (44 atoms): 879 to 2,118 s each on 32 vCPUs (AMD EPYC).", "LDA permittivity and Born charges by perturbation theory in VASP (44 atoms): 4,562 s on 32 vCPUs (Intel Xeon).", "LDA relaxation under constant forces in VASP (44 atoms): 632 s on 32 vCPUs (AMD EPYC).", "LDA levels on a fine mesh in VASP (44 atoms): 354 s on 32 vCPUs (AMD EPYC).", "HSE06 single point in VASP, 3 runs (16 to 44 atoms): 238 to 2,956 s each on 32 vCPUs (AMD EPYC, Intel Xeon).", "dielectric-dependent hybrid single point in VASP (44 atoms): 2,871 s on 32 vCPUs (AMD EPYC).", "PBEsol relaxation in VASP, 4 runs (16 to 20 atoms): 96 to 194 s each on 16 vCPUs (AMD EPYC).", "PBEsol forces on displaced atoms in VASP, 3 runs (16 to 20 atoms): 248 to 638 s each on 16 vCPUs (AMD EPYC, Intel Xeon).", "r²SCAN+rVV10 relaxation in VASP, 2 runs (16 to 20 atoms): 703 to 951 s each on 16 vCPUs (AMD EPYC).", "PBEsol permittivity and Born charges by perturbation theory in VASP, 2 runs (16 to 20 atoms): 519 to 528 s each on 16 vCPUs (AMD EPYC).", "r²SCAN+rVV10 forces on displaced atoms in VASP, 3 runs (16 to 20 atoms): 689 to 726 s each on 16 vCPUs (AMD EPYC).", "LDA relaxation in VASP, 2 runs (16 to 20 atoms): 184 to 231 s each on 16 vCPUs (AMD EPYC).", "LDA forces on displaced atoms in VASP, 3 runs (16 to 20 atoms): 131 to 367 s each on 16 vCPUs (AMD EPYC).", "PBEsol levels on a fine mesh in VASP, 2 runs (16 to 20 atoms): 185 to 204 s each on 16 vCPUs (AMD EPYC)."]}